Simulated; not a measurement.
{"formula": "ScAu3Al", "space_group": "C2/m", "property": "relaxed structure and formation energy", "method": {"name": "r²SCAN", "program": "our DFT code", "known_error": "On alloys and other crystals with few anions or none in our tests, it missed measured formation enthalpies by 0.05 eV per atom and volumes by 1.5% on average. Its competing phases and elements may have used any of our builds. Put on one zero, their energies agreed within 0.13 meV per atom in nine of ten, but about one magnetic run in fifty ended in another state."}, "notes": ["A learned potential took the relaxation's first steps, and DFT finished it. No distortion of lower symmetry was looked for, except any that an order of spins or orbitals brings, so the crystal may be unstable against one.", "The values with spin–orbit coupling rest on a further run, with no atom moved. All the others leave it out. In our tests on six compounds, our DFT code and VASP differed by 0.01 eV per atom on average in the coupling's effect on the formation energy.", "The hull is built from a list of measured and predicted phases of these elements, in the same method. Most of those were relaxed by a learned potential and then loosely by DFT, which in a few left the potential's cell as it was.", "In our tests the cohesive energies of 22 transition metals missed by 0.4 eV per atom on average, and a compound carries its elements' errors in proportion.", "The states at the Fermi level are averaged over about 0.1 eV.", "A label such as Au1 counts that element's sites, in the structure's order.", "The formation energy is relative to hcp Sc (ferromagnetic in r²SCAN, unlike the real metal; the moments lower that metal by about 40 meV per Sc atom), fcc Au and fcc Al.", "Our list of phases has no other structure of this formula, so none was compared."], "values": {"formation_energy_eV_per_atom": -0.655, "energy_above_hull_meV_per_atom": 33, "cohesive_energy_eV_per_atom": 4.23, "band_gap_eV": 0.0, "states_at_fermi_level_per_eV_per_atom": 0.23, "unenhanced_sommerfeld_coefficient_mJ_per_K2_per_mol_of_atoms": 0.54, "density_g_per_cm3": 12.61, "volume_Å3_per_atom": 17.45, "magnetic_order": "none", "formation_energy_with_spin_orbit_eV_per_atom": -0.677, "band_gap_with_spin_orbit_eV": 0.0, "states_at_fermi_level_with_spin_orbit_per_eV_per_atom": 0.23, "dimensions_of_bonding": 3, "is_polar": false, "nearest_neighbours_Å": {"Au–Al": 2.69, "Sc–Au": 2.82}, "neighbours": {"Sc": "9 Au at 2.82 to 2.96 Å and 1 Al at 3.08 Å", "Au1": "2 Al at 2.74 Å, 3 Sc (1 at 2.82, 1 at 2.84 and 1 at 2.96 Å) and 5 Au at 2.86 to 2.93 Å", "Au2": "4 Al (1 at 2.72, 2 at 2.93 and 1 at 3.16 Å), 4 Sc (1 at 2.83, 2 at 2.86 and 1 at 2.90 Å) and 4 Au (1 at 2.86, 1 at 2.89 and 2 at 3.19 Å) [distorted anticuboctahedron]", "Au3": "3 Al (1 at 2.69, 1 at 2.79 and 1 at 2.84 Å), 2 Sc at 2.82 Å and 5 Au (1 at 2.88, 3 at 2.89 and 1 at 2.91 Å)", "Al": "9 Au at 2.69 to 3.16 Å and 1 Sc at 3.08 Å"}, "lowest_mixture_of_other_formulas": [{"formula": "ScAu2", "space_group": "I4/mmm", "share_of_atoms": 0.6, "formation_energy_eV_per_atom": -0.874, "structure_is_from": "the Materials Project"}, {"formula": "Au7Al4", "space_group": "P2_1/m", "share_of_atoms": 0.22, "formation_energy_eV_per_atom": -0.349, "structure_is_from": "our own calculations"}, {"formula": "AuAl2", "space_group": "Fm-3m", "share_of_atoms": 0.18, "formation_energy_eV_per_atom": -0.483, "structure_is_from": "the Materials Project"}], "energy_above_that_mixture_meV_per_atom": 33}, "structure": {"cell": {"a": 14.559, "b": 4.877, "c": 4.92, "beta": 92.31}, "sites": [["Sc", "4i", 0.1496, 0, 0.2721], ["Au", "4i", 0.0536, 0, 0.7584], ["Au", "4i", 0.2506, 0, 0.7915], ["Au", "4i", 0.4477, 0, 0.7458], ["Al", "4i", 0.361, 0, 0.2518]], "relaxed_in": "r²SCAN", "before_relaxation": {"source": "a calculated one from the Alexandria database", "space_group": "C2/m", "cell": {"a": 14.797, "b": 4.898, "c": 4.935, "beta": 91.9}, "sites": [["Sc", "4i", 0.1489, 0, 0.268], ["Au", "4i", 0.054, 0, 0.7568], ["Au", "4i", 0.2504, 0, 0.7833], ["Au", "4i", 0.4474, 0, 0.7468], ["Al", "4i", 0.3592, 0, 0.2529]]}}, "notes_on_the_results": {"notes": ["No lower state came from starting with parallel spins."]}, "run_times": {"relaxation_and_ground_state": ["The learned potential PET-MAD, first guess at the structure, which DFT may not use (10 atoms): 12 s on 4 vCPUs (Intel Xeon).", "Our DFT code, r²SCAN single point, 2 runs (10 atoms): 16 s (60 k-points, spin-polarised) and 16 s (200 k-points, light settings) on 4 vCPUs (AMD EPYC).", "Our DFT code, r²SCAN single point, 3 runs (10 atoms): from 8 s (200 k-points, spin-polarised, light settings) to 10 s (480 k-points) on 16 vCPUs (AMD EPYC), summing to 26 s.", "Our DFT code, r²SCAN relaxation (10 atoms, 216 k-points, 5 steps): 10 s on 16 vCPUs (AMD EPYC).", "Our DFT code, r²SCAN single point with band energies (10 atoms, 270 k-points, bands at 356 k-points): 13 s on 16 vCPUs (AMD EPYC).", "Our DFT code, r²SCAN single point with density of states (10 atoms, 100 k-points, 800-point k-mesh for the density of states): 12 s on 16 vCPUs (AMD EPYC).", "Our DFT code, r²SCAN+SOC single point with density of states (10 atoms, 100 k-points, 800-point k-mesh for the density of states): 67 s on 16 vCPUs (Intel Xeon).", "Together these used 37 vCPU-minutes."]}}